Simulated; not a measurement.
{"compound": "Ti(C15H27N2)(C7H7)", "formula": "C22H34N2Ti", "g_per_mol": 374.4, "ligands_with_charges_guessed_from_their_bond_lengths": {"C15H27N2": "CC(C)(C)c1nc(C(C)(C)C)c(C(C)(C)C)[n-]1, bound by 3 C and 2 N in the start", "C7H7": "C1=CC=C[CH-]C=C1, bound by 7 C in the start"}, "crystal": "This packing is hypothetical. The start is the measured structure of Zr(C15H27N2)(C7H7) (at 100 K, Kreye et al., 2013, doi:10.1039/c2dt32433d; COD 7022361), with its Zr replaced by Ti. A real crystal of the compound, if there is one, may pack or join in another way, which would probably make it less volatile. As it's used here, it's in P2_1/c and is made of molecules, with 4 C22H34N2Ti in a primitive cell.", "method": "Plane-wave PAW DFT in VASP 6.6.1, at 520 eV, without spin–orbit coupling. rev-vdW-DF2 relaxed the crystal, with its cell and in its starting symmetry unless a mode at Γ proved clearly unstable, and the free molecule. r²SCAN-D4, r²SCAN+rVV10 and, in all but the dearest crystals, PBE0-D4 are single points on those structures. The compound is taken to stay this crystal and to evaporate whole: melting, other crystal forms, the loss of a ligand and decomposition weren't calculated, so a value doesn't show that it can be sublimed. Each molecule is in a cube that keeps it over 9 Å from its images, with a dipole correction. The crystal's k-mesh is 2×2×1 for its energies, in a primitive cell of 9.1×9.9×25.1 Å, and repeats over at least 10.5 Å for its relaxation. PBE0's exact exchange is cut off at 7 Å in both phases. No larger or smaller molecule was tried in the vapour. Its vibrations weren't calculated, so it has no vapour pressure, and the crystal's stability is untested.", "known_errors": ["In a check against measurements, rev-vdW-DF2 met our marks for enthalpies and temperatures, but missed our mark for changes between like compounds. They're mostly halides, carbonyls, cyclopentadienyls and β-diketonates, with no amide or alkoxide. Some vibrations, single points and gases' shapes were redone after its first scores.", "On 69 measured crystals the enthalpy's mean error was 13% in rev-vdW-DF2, 13% in r²SCAN-D4, 19% in r²SCAN+rVV10 and 11% in PBE0-D4, with biases of +8%, +3%, +17% and +3%. Part of that is the measurements', as two of one compound differ by 13% on average, in the 39 that have several. In rev-vdW-DF2 the change between 92 like pairs was off by 14 kJ/mol (81% of its mean size), with the right sign in 40 of the 53 changes of 10 kJ/mol or more.", "On 29, the kelvins at which a measured pressure is reached were off by 8%, 12%, 8% and 12%, in that order of methods, and the pressures by a mean 1.0, 1.6, 1.0 and 1.7 powers of ten. For the 16 metal-organics, hypothetical packings included, log10 of the calculated pressure over the measured one averaged +1.2, +1.9, +0.1 and +2.4, and 9 M(acac)3's entropies of sublimation were 12 to 20% too high, which r²SCAN+rVV10's high enthalpies offset.", "Hypothetical packings were off by 24% in 25 enthalpies and 15% in 6 temperatures, in rev-vdW-DF2. The worst temperature, ZrBr4's, was off by -44%.", "A second DFT program, our DFT code, repeated 44 early crystals' static energies on the same structures. It differed by a mean 1.5% in r²SCAN+rVV10, but was always lower in rev-vdW-DF2: by 4 to 7% for compounds with carbon, and by up to 18% for halides.", "In small crystals, 680 eV (six tested) or finer grids (five) moved the static energies by 0.6% at most. Another 3 Å on the least vacuum and the mesh's least repeat (eleven) moved them by up to 0.3%, or 2% in SbI3. A larger cell for the vibrations moved six crystals' entropies by up to 1.6%, and their lowest optical modes by up to 7%, but in 39 whose first cell had forces of over 0.04 eV/Å it moved the entropy by up to 6%, and in 17 of those a low mode by 10 to 58%. ", "For a random 30 early molecules of over 35 atoms, a longer search of the gas's shapes, from another seed, gained at most 0.6 kJ/mol (0.3% of the static energy). "], "spin": {"net_unpaired_electrons": "0", "about": "The lowest that was found in r²SCAN, for the molecule relaxed in each of its lower spins. It's held in both phases, with the crystal's molecules parallel.", "others_in_kJ_per_mol_above_it": {"2": 91}}, "sublimation": [{"change": "Ti(C15H27N2)(C7H7), crystal → Ti(C15H27N2)(C7H7), gas", "static_energy_kJ_per_mol": {"rev-vdW-DF2": 127.8, "r²SCAN-D4": 109.9, "r²SCAN+rVV10": 132.1, "PBE0-D4": 102.9, "range": "29.2 kJ/mol, 25% of their mean size"}, "enthalpy_at_298_K_kJ_per_mol_guessed_as_2RT_less": {"rev-vdW-DF2": 122.9, "r²SCAN-D4": 104.9, "r²SCAN+rVV10": 127.1, "PBE0-D4": 97.9, "range": "29.2 kJ/mol, 26% of their mean size"}}], "parts_of_the_first_static_energy_kJ_per_mol": {"parting_the_rigid_molecules_in_rev-vdW-DF2": 131.9, "their_relaxing_in_the_gas_in_rev-vdW-DF2": -4.1, "the_D4_term_of_r²SCAN-D4": 77.2, "the_D4_term_of_PBE0-D4": 119.0}, "in_rev-vdW-DF2": {"mean_bonds_Å": {"relaxed_crystal": {"Ti–N": 2.281, "Ti–C": 2.248}, "gas": {"Ti–N": 2.28, "Ti–C": 2.25}}, "crystal": {"density_g_per_cm3": 1.234, "short_contacts_between_molecules_Å": {"H···H": 2.22, "C···H": 2.8, "C···C": 3.49}, "space_group": "P2_1/c", "hall_symbol": "-P 2ybc", "cell_Å_and_degrees": [9.069, 25.082, 9.907, 90.0, 116.588, 90.0], "fractional_sites": "Ti 0.4054 0.8623 0.4649; N 0.2608 0.9261 0.5185; N 0.2473 0.8398 0.5823; C 0.4913 0.9578 0.8172; C 0.5236 0.8608 0.8929; C 0.2643 0.9096 0.8469; C 0.1133 0.9926 0.2835; C 0.0355 0.9179 0.1030; C 0.8664 0.9391 0.2421; C 0.1091 0.7457 0.4137; C 0.9333 0.7982 0.1866; C 0.8860 0.8042 0.4164; C 0.4028 0.9041 0.7970; C 0.0419 0.9358 0.2542; C 0.0183 0.7993 0.3591; C 0.3142 0.8891 0.6317; C 0.4933 0.8954 0.3058; C 0.4230 0.8441 0.2531; C 0.6040 0.9114 0.4556; C 0.4473 0.7959 0.3370; C 0.6727 0.8798 0.5895; C 0.5461 0.7873 0.4945; C 0.6464 0.8246 0.6067; C 0.1448 0.9005 0.3903; C 0.1361 0.8459 0.4307; H 0.5873 0.9555 0.7779; H 0.5506 0.9687 0.9376; H 0.4041 0.9894 0.7529; H 0.6364 0.8609 0.8773; H 0.4668 0.8211 0.8626; H 0.5591 0.8679 0.0134; H 0.3163 0.9247 0.9638; H 0.2052 0.8707 0.8417; H 0.1688 0.9377 0.7733; H 0.1084 0.0108 0.3825; H 0.0405 0.0174 0.1837; H 0.2429 0.9927 0.3032; H 0.0015 0.8760 0.0755; H 0.1560 0.9242 0.1037; H 0.9438 0.9425 0.0116; H 0.8706 0.9531 0.3494; H 0.8018 0.9006 0.2144; H 0.7925 0.9677 0.1528; H 0.1762 0.7443 0.5374; H 0.1978 0.7391 0.3675; H 0.0182 0.7130 0.3740; H 0.8551 0.7624 0.1485; H 0.8526 0.8328 0.1375; H 0.0237 0.7961 0.1409; H 0.7995 0.7703 0.3759; H 0.8138 0.8412 0.3764; H 0.9436 0.8045 0.5406; H 0.4438 0.9280 0.2244; H 0.3278 0.8424 0.1361; H 0.6248 0.9543 0.4720; H 0.3696 0.7624 0.2742; H 0.7429 0.9017 0.6943; H 0.5294 0.7489 0.5379; H 0.6959 0.8103 0.7229"}, "gas": {"Ti(C15H27N2)(C7H7)": {"search": "The learned potential OrbMol-v2 relaxed 32 shaken starts, with any groups turned, and no other isomer tried. DFT relaxed the shape that it has in the crystal's start, and the potential's lowest. They ended within 0.3 kJ/mol. One ring was then turned halfway to its next atom and it was relaxed again, which gained under 0.3 kJ/mol, if anything.", "ligand_atoms_at_bonding_distance": "Ti has 10 C and 2 N", "dipole_D": 1.89, "structure_Å": "Ti -0.798 0.727 0.184; N 1.295 0.096 0.851; N 0.749 0.086 -1.355; C 2.593 2.687 0.708; C 1.853 2.820 -1.702; C 3.678 1.236 -1.028; C 1.268 -1.526 2.985; C -0.767 -2.651 2.139; C 1.511 -3.325 1.286; C -0.961 -1.432 -2.972; C -1.197 -3.181 -1.228; C 1.012 -2.841 -2.386; C 2.351 1.897 -0.584; C 0.624 -2.139 1.725; C -0.238 -2.135 -1.807; C 1.393 0.748 -0.346; C -1.207 2.866 0.609; C -1.324 2.126 1.822; C -1.735 2.552 -0.677; C -1.998 0.891 2.046; C -2.503 1.421 -1.073; C -2.706 0.083 1.109; C -2.930 0.317 -0.282; C 0.629 -1.098 0.596; C 0.279 -1.102 -0.803; H 1.667 3.165 1.061; H 3.341 3.473 0.526; H 2.959 2.030 1.510; H 1.614 2.247 -2.610; H 2.633 3.559 -1.948; H 0.950 3.365 -1.392; H 3.536 0.665 -1.959; H 4.052 0.551 -0.251; H 4.443 2.009 -1.206; H 2.310 -1.229 2.805; H 1.247 -2.276 3.793; H 0.721 -0.633 3.319; H -0.648 -3.490 2.844; H -1.369 -3.002 1.294; H -1.327 -1.858 2.654; H 2.504 -2.972 0.967; H 1.068 -3.895 0.458; H 1.648 -4.016 2.134; H -0.327 -0.662 -3.429; H -1.889 -0.953 -2.629; H -1.223 -2.181 -3.736; H -1.554 -3.828 -2.045; H -0.721 -3.831 -0.483; H -2.077 -2.703 -0.769; H 0.707 -3.581 -3.143; H 1.585 -3.362 -1.606; H 1.675 -2.105 -2.867; H -0.541 3.729 0.645; H -0.701 2.475 2.647; H -1.395 3.190 -1.494; H -1.835 0.441 3.027; H -2.654 1.315 -2.149; H -3.028 -0.892 1.475; H -3.398 -0.504 -0.826"}}}, "run_times": ["r²SCAN single point on a molecule, to choose its spin, in VASP, 4 runs (59 atoms): 79 to 245 s each on 16 vCPUs (AMD EPYC).", "rev-vdW-DF2 relaxation of a molecule in VASP, 4 runs (59 atoms): 1,025 to 3,075 s each on 16 vCPUs (AMD EPYC, Intel Xeon).", "rev-vdW-DF2 relaxation of a crystal and its cell in VASP (236 atoms): 6,264 s on 32 vCPUs (AMD EPYC).", "single points on a crystal, up to r²SCAN+rVV10, in VASP (236 atoms): 1,295 s on 32 vCPUs (AMD EPYC).", "single points on a crystal, up to PBE0, in VASP (236 atoms): 11,519 s on 32 vCPUs (AMD EPYC).", "rev-vdW-DF2 single point on a molecule in its crystal's shape, in VASP (59 atoms): 211 s on 16 vCPUs (AMD EPYC).", "a search of a molecule's shapes, with the learned potential OrbMol-v2 (59 atoms): 337 s on 8 vCPUs (AMD EPYC).", "single points on a molecule, up to r²SCAN+rVV10, in VASP (59 atoms): 427 s on 16 vCPUs (Intel Xeon).", "single points on a molecule, up to PBE0, in VASP (59 atoms): 758 s on 16 vCPUs (AMD EPYC)."]}